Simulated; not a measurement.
{"guest": "Rh", "face": "δ-Ni₂Si(100)", "about": "Rh in place of Ni, from the face inwards. That bears on whether it gathers at the face of a growing film of Ni2Si, or is buried in it. The face was cut from the crystal with a = 5.02, b = 3.71, c = 7.04 Å, with Ni outermost.", "method": "Plane-wave PAW DFT in VASP 6.6.1, with its usual datasets at 450 eV. rev-vdW-DF2 made the structures, from the proposals of the learned potential PET-MAD. RPBE, BEEF-vdW and r²SCAN+rVV10 are single points on those, with all lengths scaled to each one's own lattice. The face is an ideal one, in a small cell with no other defect, and energies are electronic unless they say otherwise. The slab is Ni40Si20, 11.9 Å thick with its lowest 24 atoms held, in a cell of 0.52 nm² by 25.6 Å. Its k-mesh is 3×3 for structures and 4×5 shifted for energies, which are extrapolated from a Gaussian smearing of 0.2 eV, and have a dipole correction. The slab's runs have no spin, and each state was tested for a magnet from one start in rev-vdW-DF2. As the clean slab relaxed, an atom moved by 0.44 Å from the ideal cut. Against rev-vdW-DF2's, lengths are +1.2% in RPBE, +0.7% in BEEF-vdW, -0.9% in r²SCAN+rVV10. The guest is counted from solid Rh, and the atom that it replaces from ferromagnetic solid Ni, which needn't be in equilibrium with this compound.", "search": "One Ni atom was replaced in each of 4 of its planes, which belong to 2 unlike sublattices. Energies are compared within each. At each site, PET-MAD relaxed 32 starts up to 1.5 Å off the site, and DFT the lowest one or two that stayed within 2.4 Å of it and left the other atoms on theirs. Any structure in which whole planes of the film had slid was set aside, even if lower, since these values are for the unfaulted film. The guest may be lower between the atoms, on top of the face, or where a neighbour has filled the site, none of which is sought here, and nor is any barrier.", "known_errors": ["Our check against measurements, mostly quoted ones, had only lone atoms in pure metals, with no halogen and only two on a lattice site. It added the interstitials' zero-point energies. For the deepest H's energy against the enthalpy of solution in the bulk, in 14 cases (H), rev-vdW-DF2 was off by a mean 0.11 eV (24% of their mean size), and by 21% in the changes between them, which met our mark. The first figure is 42% in RPBE, 52% in BEEF-vdW and 23% in r²SCAN+rVV10. For the face's state against the deepest, beside the enthalpy of segregation, in 15 cases (C, S, Si and H), rev-vdW-DF2 was off by a mean 0.29 eV (23% of their mean size), and by 56% in the changes between them, which missed our mark. The first figure is 25% in RPBE, 25% in BEEF-vdW and 30% in r²SCAN+rVV10. Those on a lattice site were off by 0.70 eV (50%) and 0.75 eV (79%), against measurements that we had marked beforehand as weak.", "In random samples, the differences between a case's states and tops moved by a mean 0.01 eV (1% of their mean size) and at most 0.10 eV, in 174 cases, with two more k-points each way in rev-vdW-DF2. Lone atoms' formation energies then moved by a mean 0.01 eV (1% of their mean size) and at most 0.14 eV, in 171 cases. The Bader charges' grid wasn't tested.", "Our DFT code, a second code with its own datasets, differed on the energies between states and tops by a mean 0.02 eV (1% of their mean size) and at most 0.14 eV, in 122 cases, and in r²SCAN+rVV10 by a mean 0.02 eV (1% of their mean size) and at most 0.15 eV, in 122 cases. It didn't repeat the formation energies.", "On lattice sites, a larger slab moved those differences in rev-vdW-DF2 by a mean 0.11 eV (13% of their mean size) and at most 0.53 eV, in 18 cases, and the formation energies by a mean 0.09 eV (5% of their mean size) and at most 0.59 eV, in 20 cases.", "Between the atoms, a larger slab moved those differences in rev-vdW-DF2 by a mean 0.08 eV (4% of their mean size) and at most 0.37 eV, in 9 cases, and the formation energies by a mean 0.05 eV (4% of their mean size) and at most 0.20 eV, in 9 cases.", "With three times the starts, on the same potential, 1 of 119 states and 1 of 15 tops were new or over 0.05 eV lower."], "sites": [{"site_under_the_outermost_atoms_Å": 0.0, "sublattice": "A", "the_guest_lies": "in the site", "formation_energy_eV": {"rev-vdW-DF2": -0.11, "RPBE": -0.25, "BEEF-vdW": -0.23, "r²SCAN+rVV10": -0.22, "range": "0.14 eV, 69% of their mean size", "signs": "agree"}, "energy_over_that_at_4.4_Å_eV": {"rev-vdW-DF2": 0.17, "RPBE": 0.1, "BEEF-vdW": 0.08, "r²SCAN+rVV10": 0.08, "range": "0.09 eV, 84% of their mean size", "signs": "agree"}, "in_rev-vdW-DF2": {"move_off_the_site_Å": 0.2, "height_over_the_clean_face's_outermost_atoms_Å": 0.2, "nearest_neighbours_Å": {"Si": [2.35, 2.36, 2.37], "Ni": [2.61, 2.61, 2.62, 2.73]}, "bader_charge_e": -0.61, "largest_move_of_a_film_atom_Å": 0.05, "it_and_its_neighbours_Å": "Rh 0.00 0.00 0.20; Si -1.94 -1.02 -0.65; Si 1.97 -1.05 -0.58; Si 0.24 2.22 -0.58; Ni 0.01 -2.11 -1.35; Ni -1.73 1.20 -1.35; Ni 0.59 0.31 -2.34; Ni 2.28 1.20 -0.71"}}, {"site_under_the_outermost_atoms_Å": 0.7, "sublattice": "B", "the_guest_lies": "in the site", "formation_energy_eV": {"rev-vdW-DF2": -0.12, "RPBE": -0.25, "BEEF-vdW": -0.21, "r²SCAN+rVV10": -0.19, "range": "0.13 eV, 68% of their mean size", "signs": "agree"}, "energy_over_that_at_3.8_Å_eV": {"rev-vdW-DF2": 0.04, "RPBE": 0.0, "BEEF-vdW": 0.01, "r²SCAN+rVV10": 0.0, "range": "0.04 eV, of values near zero", "signs": "too near zero to tell"}, "in_rev-vdW-DF2": {"move_off_the_site_Å": 0.17, "height_over_the_clean_face's_outermost_atoms_Å": -0.51, "nearest_neighbours_Å": {"Si": [2.32, 2.32, 2.34, 2.51], "Ni": [2.61, 2.61, 2.66, 2.69]}, "bader_charge_e": -0.9, "largest_move_of_a_film_atom_Å": 0.1, "it_and_its_neighbours_Å": "Rh 0.00 0.00 -0.51; Si -0.34 -2.29 -0.56; Si -2.08 1.02 -0.57; Si 2.07 1.09 -0.66; Si 0.29 0.15 -3.00; Ni 1.87 -1.16 -1.90; Ni 0.09 2.20 -1.90; Ni -1.70 -0.89 -2.35; Ni -2.33 -1.23 0.04"}}, {"site_under_the_outermost_atoms_Å": 3.8, "sublattice": "B", "the_guest_lies": "in the site", "formation_energy_eV": {"rev-vdW-DF2": -0.17, "RPBE": -0.25, "BEEF-vdW": -0.22, "r²SCAN+rVV10": -0.19, "range": "0.08 eV, 39% of their mean size", "signs": "agree"}, "in_rev-vdW-DF2": {"move_off_the_site_Å": 0.09, "height_over_the_clean_face's_outermost_atoms_Å": -3.68, "nearest_neighbours_Å": {"Si": [2.33, 2.34, 2.34, 2.36], "Ni": [2.63, 2.63, 2.69, 2.69, 2.69, 2.72, 2.78, 2.78]}, "bader_charge_e": -0.97, "largest_move_of_a_film_atom_Å": 0.14, "it_and_its_neighbours_Å": "Rh 0.00 0.00 -3.68; Si -2.06 -1.08 -3.51; Si 1.96 -1.12 -3.04; Si 0.18 2.25 -3.05; Si -0.31 -0.17 -6.02; Ni -1.86 1.25 -2.30; Ni -0.02 -2.24 -2.30; Ni 2.29 1.21 -4.40; Ni -0.09 2.07 -5.41; Ni 1.66 -1.24 -5.41; Ni 1.74 0.92 -1.81; Ni -2.38 0.88 -4.83; Ni -0.61 -2.46 -4.83"}}, {"site_under_the_outermost_atoms_Å": 4.4, "sublattice": "A", "the_guest_lies": "in the site", "formation_energy_eV": {"rev-vdW-DF2": -0.28, "RPBE": -0.34, "BEEF-vdW": -0.31, "r²SCAN+rVV10": -0.3, "range": "0.06 eV, 20% of their mean size", "signs": "agree"}, "in_rev-vdW-DF2": {"move_off_the_site_Å": 0.07, "height_over_the_clean_face's_outermost_atoms_Å": -4.35, "nearest_neighbours_Å": {"Si": [2.38, 2.38, 2.44, 2.65, 2.65], "Ni": [2.61, 2.61, 2.65, 2.66, 2.69, 2.7, 2.73, 2.73]}, "bader_charge_e": -0.66, "largest_move_of_a_film_atom_Å": 0.16, "it_and_its_neighbours_Å": "Rh 0.00 0.00 -4.35; Si -0.37 1.93 -5.70; Si 1.38 -1.39 -5.70; Si 1.98 1.05 -3.38; Ni 1.72 -1.23 -2.82; Ni -0.05 2.11 -2.82; Ni -2.27 -1.20 -3.72; Si -0.34 -2.28 -3.04; Si -2.07 1.01 -3.04; Ni -0.66 -0.35 -6.91; Ni 1.62 0.85 -6.32; Ni -0.60 -0.32 -1.73; Ni -0.64 -2.45 -5.38; Ni -2.39 0.85 -5.38"}}], "doubts": ["Some of these results are doubtful; see the notes after them."], "notes_on_the_results": {"doubts": ["The clean slab may be a magnet, as its test with spin gave no usable energy.", "The state at 0.0 Å may be a magnet, as its test with spin gave no usable energy."]}, "run_times": ["rev-vdW-DF2 single points on a crystal at several volumes in VASP, 3 runs (1 to 12 atoms): 356 to 1,033 s each on 16 vCPUs (AMD EPYC).", "RPBE single points on a crystal at several volumes in VASP, 3 runs (1 to 12 atoms): 28 to 621 s each on 16 vCPUs (AMD EPYC, Intel Xeon).", "BEEF-vdW single points on a crystal at several volumes in VASP, 3 runs (1 to 12 atoms): 242 to 1,097 s each on 16 vCPUs (AMD EPYC, Intel Xeon).", "r²SCAN+rVV10 single points on a crystal at several volumes in VASP, 3 runs (1 to 12 atoms): 82 to 1,146 s each on 16 vCPUs (AMD EPYC).", "a search with the learned potential PET-MAD, 5 runs (60 atoms): 42 to 86 s each on 16 vCPUs (AMD EPYC, Intel Xeon).", "rev-vdW-DF2 relaxation of a slab in VASP, with the learned potential PET-MAD choosing the steps, 6 runs (60 atoms): 646 to 1,276 s each on 16 vCPUs (AMD EPYC).", "rev-vdW-DF2 single point on a slab in VASP, with Bader's charges by critic2, 5 runs (60 atoms): 460 to 690 s each on 16 vCPUs (AMD EPYC, Intel Xeon).", "RPBE, BEEF-vdW and r²SCAN+rVV10 single points on a slab in VASP, 5 runs (60 atoms): 2,323 to 4,752 s each on 16 vCPUs (AMD EPYC, Intel Xeon).", "rev-vdW-DF2 test for spin in VASP, 5 runs (60 atoms): 5,110 to 8,010 s each on 16 vCPUs (AMD EPYC, Intel Xeon)."]}